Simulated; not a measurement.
{"formula": "Tl2Se2O5", "space_group": "P1", "property": "relaxed structure and formation energy", "method": {"name": "r²SCAN", "program": "our DFT code", "known_error": "On oxides and halides in our tests, it missed measured formation enthalpies by 0.07 eV per atom and volumes by 1% on average. Its competing phases and elements may have used any of our builds. Put on one zero, their energies agreed within 0.13 meV per atom in nine of ten, but about one magnetic run in fifty ended in another state."}, "notes": ["A learned potential took the relaxation's first steps, and DFT finished it. No distortion of lower symmetry was looked for, except any that an order of spins or orbitals brings, so the crystal may be unstable against one.", "The values with spin–orbit coupling rest on a further run, with no atom moved. All the others leave it out. In our tests on six compounds, our DFT code and VASP differed by 0.01 eV per atom on average in the coupling's effect on the formation energy.", "The hull is built from a list of measured and predicted phases of these elements, in the same method. Most of those were relaxed by a learned potential and then loosely by DFT, which in a few left the potential's cell as it was.", "Without spin–orbit coupling, which lowers free atoms of Tl, Pb, Bi and Po, the cohesive energy is too high.", "A label such as Tl1 counts that element's sites, in the structure's order.", "The formation energy is relative to hcp Tl, trigonal Se and O₂ molecules.", "The gap in r²SCAN is typically 20 to 30% too narrow, by our tests."], "caution": "Some of these results are doubtful; see the notes after them.", "values": {"formation_energy_eV_per_atom": -0.866, "energy_above_hull_meV_per_atom": 0, "cohesive_energy_eV_per_atom": 3.47, "band_gap_eV": 3.53, "gap_is_direct": false, "least_direct_gap_eV": 3.57, "density_g_per_cm3": 5.85, "volume_Å3_per_atom": 20.41, "magnetic_order": "none", "formation_energy_with_spin_orbit_eV_per_atom": -0.825, "band_gap_with_spin_orbit_eV": 3.49, "least_direct_gap_with_spin_orbit_eV": 3.54, "dimensions_of_bonding": 3, "is_polar": true, "nearest_neighbours_Å": {"Se–O": 1.66, "Tl–O": 2.53}, "neighbours": {"Tl1": "3 O (1 at 2.53, 1 at 2.59 and 1 at 2.66 Å) [distorted TlO₃ trigonal pyramid]", "Tl2": "5 O at 2.69 to 3.00 Å [1 more O at 3.23 Å]", "Se1 and Se2": "3 O at 1.66 to 1.87 Å", "O1": "1 Se at 1.67 Å and 2 Tl at 2.59 and 2.92 Å", "O2": "2 Se at 1.84 and 1.87 Å (119° apart)", "O3, O4 and O5": "1 Se at 1.66 to 1.67 Å and 2 Tl at 2.53 to 3.00 Å"}, "shortest_distances_of_other_pairs_Å": {"Tl–Tl": 3.81}, "lowest_mixture_of_other_formulas": [{"formula": "Tl2Se3O7", "space_group": "P-1", "share_of_atoms": 0.667, "formation_energy_eV_per_atom": -0.835, "structure_is_by_analogy": true}, {"formula": "Tl2SeO3", "space_group": "P2_1/c", "share_of_atoms": 0.333, "formation_energy_eV_per_atom": -0.916, "structure_is_from": "OQMD"}], "energy_above_that_mixture_meV_per_atom": -3}, "structure": {"cell": {"a": 4.787, "b": 6.037, "c": 7.38, "alpha": 66.42, "beta": 71.58, "gamma": 89.73}, "sites": [["Tl", "1a", 0, 0, 0], ["Tl", "1a", 0.2962, 0.7392, 0.5947], ["Se", "1a", 0.4436, 0.3767, 0.1085], ["Se", "1a", 0.8621, 0.2933, 0.5042], ["O", "1a", 0.1475, 0.3911, 0.033], ["O", "1a", 0.2722, 0.3837, 0.3671], ["O", "1a", 0.4949, 0.0837, 0.1841], ["O", "1a", 0.8312, 0.9914, 0.5981], ["O", "1a", 0.8542, 0.3586, 0.7051]], "relaxed_in": "r²SCAN", "before_relaxation": {"source": "a guess, made by putting other elements into another crystal's structure, and relaxing or resizing it with learned potentials", "space_group": "P1", "cell": {"a": 4.805, "b": 6.035, "c": 7.325, "alpha": 66.49, "beta": 73.29, "gamma": 89.81}, "sites": [["Tl", "1a", 0, 0, 0], ["Tl", "1a", 0.322, 0.7275, 0.595], ["Se", "1a", 0.45, 0.3761, 0.1104], ["Se", "1a", 0.877, 0.2847, 0.497], ["O", "1a", 0.1556, 0.3938, 0.0289], ["O", "1a", 0.2823, 0.3785, 0.3693], ["O", "1a", 0.506, 0.0842, 0.1787], ["O", "1a", 0.8585, 0.9836, 0.5915], ["O", "1a", 0.8615, 0.3552, 0.6979]]}}, "notes_on_the_results": {"notes": ["Through its 3 O, Tl1 shares an edge with 1 Tl, and corners with 1 Tl (Tl–O–Tl 108°) and 3 Se. Through its 5 O, Tl2 shares an edge with 1 Tl, and corners with 3 Tl (Tl–O–Tl 108 to 115°) and 5 Se. Through its 3 O, each Se shares corners with 4 Tl and 1 Se (Se–O–Se 119°).", "Learned potentials relaxed some other structures of this formula and put them higher, and DFT didn't calculate them, so one may still be lower.", "The relaxed crystal is itself among the listed phases, one built by analogy with a form of Rb₂Se₂O₅.", "No moments survive from a start with parallel spins.", "The band gap is indirect, from a point near k = (0.48, 0.33, 0.28) to the zone-boundary point k = (0.5, 0, 0). The least direct gap lies at the zone-boundary point k = (0.5, 0, 0). Here k is in the reciprocal axes of the conventional cell."]}, "run_times": {"relaxation_and_ground_state": ["The learned potential PET-MAD, first guess at the structure, which DFT may not use (9 atoms): 16 s on 4 vCPUs (AMD EPYC).", "Our DFT code, r²SCAN single point, 2 runs (9 atoms): 6 s (36 k-points) and 23 s (48 k-points, spin-polarised) on 4 vCPUs (Intel Xeon).", "Our DFT code, r²SCAN relaxation, 2 runs (9 atoms): 22 s (210 k-points, 2 steps) and 29 s (48 k-points, 12 steps) on 16 vCPUs (Intel Xeon).", "Our DFT code, r²SCAN single point with band energies (9 atoms, 48 k-points, bands at 204 k-points): 17 s on 16 vCPUs (Intel Xeon).", "Our DFT code, r²SCAN single point with band energies (9 atoms, 48 k-points, bands at 38 k-points): 20 s on 4 vCPUs (Intel Xeon).", "Our DFT code, r²SCAN+SOC single point with band energies (9 atoms, 36 k-points, bands at 12 k-points): 16 s on 16 vCPUs (Intel Xeon).", "Together these used 27 vCPU-minutes."]}}